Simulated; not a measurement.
{"defect": "interstitial H", "place": "3.0 Å into the In₀.₅Ga₀.₅As from interface 1, the (001) interface of In₀.₅Ga₀.₅As under In₀.₅Al₀.₅As", "stack": "In₀.₅Al₀.₅As on In₀.₅Ga₀.₅As(001)", "series": ["interstitial H in a stack of In₀.₅Al₀.₅As on In₀.₅Ga₀.₅As(001), by its depth at interface 1, the (001) interface of In₀.₅Ga₀.₅As under In₀.₅Al₀.₅As"], "model": "The clean cell has 192 atoms and is 11.8 × 11.8 Å in the plane. It repeats 19 Å of In₀.₅Ga₀.₅As and 16 Å of In₀.₅Al₀.₅As, with no vacuum. The cell is a coherent (001) superlattice of 19 Å of In₀.₅Ga₀.₅As and 16 Å of In₀.₅Al₀.₅As, with InP's r²SCAN lattice constant in the plane (a = 5.907 Å). The In₀.₅Ga₀.₅As is stretched by 0.3%. The In₀.₅Al₀.₅As is stretched by 0.3%. An alloy is ordered, so that each site's four neighbours have their sublattice's mean composition, and its band edges differ somewhat from a random one's. It was built from the ideal lattices, and r²SCAN relaxed its atoms and its period.", "method": "Plane-wave PAW DFT in our DFT code, with waves that fade out about a cutoff of 510 eV and end at 561, the one k-point (¼, ¼, ¼) and 0.01 eV of Gaussian smearing. The meta-GGA r²SCAN and the screened hybrid HSE06 each relaxed all the atoms, at a fixed lattice. The learned potential PET-MAD, which knows no charge, relaxed 76 starts near this site and proposed 32 forms. Rough neutral single points, and then the relaxed states' orbitals, suggested which charges could be stable with the Fermi level between about -0.2 and 1.2 eV on HSE06's scale below. No charge past ±4 was tried, nor past ±2 in a cell that differs from the clean one only by an O atom or an added H. r²SCAN relaxed the likeliest forms, and some that were built by rule, with the charge +1, 0 or −1. In each charge that it held, it also relaxed any new form among the lowest two that another learned potential found from those forms and 32 or more distortions. That search had two rounds, whose starts and forms are counted together, repeats included. The second had more and other distortions, and handed up to twice as many forms to r²SCAN. HSE06 relaxed the lowest of them and further starts, with the charge +1, 0 or −1. Each charge's lowest state was then solved again, in every functional, with a free spin and a search for lower electronic states. A charge counts only if it stays at the defect. Its periodic images are removed by this study's own solution of Komsa and Pasquarello's model, with a Gaussian charge and a fitted dipole between layers of calculated permittivity, lined up at the far atoms. As a check, HSE06 relaxed each state again in a cell of twice the area, without that search. A layer's band edges are calculated apart, in the same functional on a k-mesh, and lined up by the potential at its inner atoms. They are the bulk material's, and lack a thin layer's confinement, though a monolayer's are those of the lone sheet. A crystal's have r²SCAN's shift from spin–orbit coupling, which nothing else has, and a glass's lie in the tails of its bands. No energy has vibrations or temperature.", "known_errors": "Against 10 measured levels of dangling bonds at Si and SiC under SiO₂, HSE06 was 0.58 eV off on average (28% of the gap). That failed our check, as it did no better between like cases than predicting no change. On Si its +1/0 levels were on average 0.31 eV too low (28%), and its 0/−1 levels 0.13 eV too high (12%). On SiC those of a C adatom over a second-layer C, which may not be the measured centre, were 2.01 eV too high (62%). Against 46 measured levels of main-group defects in bulk crystals, placed in the middle of such stacks' channels, HSE06 gave a value for 43, and was 0.13 eV off on average (7% of the gap). That missed our marks, but beat predicting no change between like cases. Against 24 measured levels of transition metals placed likewise, HSE06 was 0.18 eV off on average (13% of the gap). That passed our check. Against 7 measured valence offsets of heterojunctions, HSE06 was 0.12 eV off on average (23% of their size). That missed our marks, but beat predicting no change between like cases. HSE06's isotropic hyperfine couplings were a median of 22% from 9 measured ones. That missed our marks, but beat predicting no change between like cases. This stack's HSE06 barrier for holes from In₀.₅Ga₀.₅As into In₀.₅Al₀.₅As, as a mean over its interfaces, is 0.00 eV (1%) over the median of 2 laboratories' measurements. A 4×4 k-mesh moved r²SCAN's formation energies of seven defects by up to 0.03 eV (about 1%) in a stack on Si that is 12 Å wide, and a Si vacancy's by 0.18 eV (about 5%) in one of 11 Å. The search for forms had one round unless the method says two, and it can miss a lower one, above all in a glass. After one round, a harder search put some charge over 0.1 eV lower in r²SCAN in 18 of 70 random defects, by 0.55 eV on average (19% of those formation energies) and up to 1.3. After two, a third round did so in 8 of 50 others, by 0.47 eV on average (23% of those formation energies) and up to 1.0. A state with fewer than two unpaired electrons had our DFT code's light search for lower electronic states, and its standard one lowered none of 180 such states. In 139 defects, VASP's r²SCAN levels on the same structures differed by 0.02 eV on average (0.8% of the first layer's HSE06 gap).", "notes": ["In charge −1 it lies 0.6 Å into the In₀.₅Ga₀.₅As from interface 1, the (001) interface of In₀.₅Ga₀.₅As under In₀.₅Al₀.₅As.", "At a level outside the gap of In₀.₅Ga₀.₅As, one of the two charges would in time give its carrier to those bands. It stays at the defect here, since this thin cell's gap is wider or its own atoms hold it."], "conventions": "Edges, levels and orbitals count from each functional's own valence edge of In₀.₅Ga₀.₅As, where that layer comes nearest to the defect. A formation energy has the Fermi level there, and exchanges atoms with H₂ molecules. Atoms keep their numbers in the clean stack. The near atoms' places count from the defect's centre, with z across the layers. Each is at its periodic image nearest that, so a bond may cross the cell's edge. An IAO charge is an atom's charge in our DFT code's intrinsic atomic orbitals. A distortion includes any shift of whole layers against each other, which so small a cell can exaggerate.", "band_edges_eV": {"HSE06": {"In₀.₅Ga₀.₅As": {"valence": 0.0, "conduction": 0.51}, "In₀.₅Al₀.₅As": {"valence": -0.22, "conduction": 1.11}}, "HISS": {"In₀.₅Ga₀.₅As": {"valence": 0.0, "conduction": 0.83}, "In₀.₅Al₀.₅As": {"valence": -0.24, "conduction": 1.47}}, "TASK": {"In₀.₅Ga₀.₅As": {"valence": 0.0, "conduction": 0.82}, "In₀.₅Al₀.₅As": {"valence": -0.26, "conduction": 1.62}}, "r²SCAN": {"In₀.₅Ga₀.₅As": {"valence": 0.0, "conduction": 0.19}, "In₀.₅Al₀.₅As": {"valence": -0.22, "conduction": 0.85}}, "G₀W₀ from HSE06, in the bulk crystal, on HSE06's scale, with no like correction to the defect's levels": {"known_error": "G₀W₀'s edges aren't shown to be better than the hybrids'. It has no vertex terms or vibrations, its gap of Si is 1.41 eV, or 26% over the 1.12 measured at room temperature, and a start from r²SCAN made seven crystals' gaps 6 to 15% narrower.", "In₀.₅Ga₀.₅As": {"valence": -0.54, "conduction": 0.13}, "In₀.₅Al₀.₅As": {"valence": -0.81, "conduction": 0.78}}}, "lowest held charges as the Fermi level rises through the gap of In₀.₅Ga₀.₅As": {"HSE06": ["+1"], "HISS": ["+1"], "TASK": ["+1", "−1"], "r²SCAN": ["+1"]}, "charge_transition_levels": [{"charges": "+1/0", "eV": {"HSE06": 1.07, "HISS": 1.25, "TASK": 1.04, "r²SCAN": 0.79}, "against In₀.₅Ga₀.₅As": {"over the conduction edge": ["HSE06", "HISS", "TASK", "r²SCAN"]}, "in_HSE06": {"both_charges_can_be_the_lowest": false, "mass_weighted_distortion_angstrom_root_u": 3.1, "from the edges of In₀.₅Ga₀.₅As, eV": {"over_valence": 1.07, "under_conduction": -0.55}, "from the edges of In₀.₅Al₀.₅As, eV": {"over_valence": 1.29, "under_conduction": 0.04}, "at the fixed atoms of charge 0": {"vertical_level_eV": 0.69, "relaxation_energy_eV": 0.38}, "eV in a cell of twice the area": 1.12}}, {"charges": "+1/−1", "eV": {"HSE06": 0.65, "HISS": 0.84, "TASK": 0.57, "r²SCAN": 0.42}, "against In₀.₅Ga₀.₅As": {"over the conduction edge": ["HSE06", "HISS", "r²SCAN"], "in the gap": ["TASK"]}, "in_HSE06": {"both_charges_can_be_the_lowest": true, "mass_weighted_distortion_angstrom_root_u": 9.8, "note": "The two charges differ in their bonds, so the distortion and any relaxation energy include that rebonding, which may have a barrier.", "from the edges of In₀.₅Ga₀.₅As, eV": {"over_valence": 0.65, "under_conduction": -0.13}, "from the edges of In₀.₅Al₀.₅As, eV": {"over_valence": 0.87, "under_conduction": 0.46}, "eV in a cell of twice the area": 0.65}}, {"charges": "0/−1", "eV": {"HSE06": 0.23, "HISS": 0.43, "TASK": 0.11, "r²SCAN": 0.06}, "against In₀.₅Ga₀.₅As": {"in the gap": ["HSE06", "HISS", "TASK", "r²SCAN"]}, "in_HSE06": {"both_charges_can_be_the_lowest": false, "mass_weighted_distortion_angstrom_root_u": 9.8, "note": "The two charges differ in their bonds, so the distortion and any relaxation energy include that rebonding, which may have a barrier.", "from the edges of In₀.₅Ga₀.₅As, eV": {"over_valence": 0.23, "under_conduction": 0.29}, "from the edges of In₀.₅Al₀.₅As, eV": {"over_valence": 0.45, "under_conduction": 0.89}, "eV in a cell of twice the area": 0.18}}], "U = E(q+1) + E(q−1) − 2E(q), in eV, by q": {"0": {"HSE06": -0.84, "HISS": -0.82, "TASK": -0.94, "r²SCAN": -0.73}}, "charge_states": [{"charge": "+1", "formation_energy_eV": {"HSE06": 0.62, "HISS": 0.46, "r²SCAN": 0.81}, "in_HSE06": {"net_spin_moment_mu_B": 0, "atoms": [{"atom": "H193", "bonds_angstrom": {"As86": 1.531}, "iao_charge": -0.04}, {"atom": "As86", "bonds_angstrom": {"H193": 1.531, "Ga78": 2.486, "In92": 2.637, "In75": 2.637}, "bond_angles_degrees": [99.1, 103.3, 104.2, 111.7, 117.7, 117.8], "iao_charge": -0.01, "iao_charge_in_the_clean_stack": -0.17}, {"atom": "Ga93", "bonds_angstrom": {"As101": 2.418, "As81": 2.432, "As98": 2.436}, "bond_angles_degrees": [117.1, 117.3, 120.9], "iao_charge": 0.22, "iao_charge_in_the_clean_stack": 0.11}], "new_bonds_angstrom": {"As86–H193": 1.53}, "broken_bonds_angstrom": {"As86–Ga93": 3.53}, "largest_move_of_a_host_atom_angstrom": {"within 5 Å": 0.59, "beyond": 0.11}, "included_correction_for_periodic_images_eV": 0.03, "near_atoms_angstrom": {"H193": [-0.16, -0.15, -0.09], "As86": [0.83, -0.97, -0.92], "Ga93": [-1.07, 1.15, 1.17], "As81": [-2.17, 2.32, -0.66], "In75": [2.26, 0.85, -2.19], "As98": [-2.18, -0.68, 2.34], "In92": [2.26, -2.24, 0.89], "Ga78": [-0.8, -2.29, -2.25], "As101": [0.64, 2.36, 2.39], "As66": [-2.13, -0.69, -3.59], "As82": [-2.14, -3.63, -0.65], "As69": [0.58, 2.27, -3.59], "As102": [0.57, -3.63, 2.31], "In73": [-3.73, 0.76, -2.11], "In90": [-3.74, -2.15, 0.81], "Ga77": [-0.75, 3.77, -2.12], "Al110": [-0.76, -2.14, 3.79]}}, "change of HSE06's formation energy in a cell of twice the area, eV": 0.02, "higher_forms_without_the_electronic_search": {"HSE06": [{"eV_higher": 0.06, "net_spin_moment_mu_B": 0, "new_bonds_angstrom": {"As86–H193": 1.52, "In92–H193": 2.09}, "broken_bonds_angstrom": {"As86–In92": 3.54}}], "r²SCAN": [{"eV_higher": 0.06, "net_spin_moment_mu_B": 0, "new_bonds_angstrom": {"As86–H193": 1.53, "In92–H193": 2.07}, "broken_bonds_angstrom": {"As86–In92": 3.52}}, {"eV_higher": 0.14, "net_spin_moment_mu_B": 0, "new_bonds_angstrom": {"In90–H193": 2.05, "As98–H193": 1.53}, "broken_bonds_angstrom": {"In90–As98": 3.51}}]}}, {"charge": "0", "formation_energy_eV": {"HSE06": 1.69, "HISS": 1.71, "r²SCAN": 1.6}, "in_HSE06": {"net_spin_moment_mu_B": 1, "atoms": [{"atom": "H193", "bonds_angstrom": {"As86": 1.705, "Ga93": 1.718}, "bond_angles_degrees": [178.3], "iao_charge": -0.06}, {"atom": "As86", "bonds_angstrom": {"H193": 1.705, "Ga78": 2.442, "In92": 2.592, "In75": 2.599}, "bond_angles_degrees": [96.6, 98.8, 104.1, 112.9, 119.0, 119.4], "iao_charge": -0.1, "iao_charge_in_the_clean_stack": -0.17}, {"atom": "Ga93", "bonds_angstrom": {"H193": 1.718, "As101": 2.453, "As81": 2.468, "As98": 2.481}, "bond_angles_degrees": [100.8, 101.2, 109.8, 112.6, 113.4, 117.2], "iao_charge": 0.09, "iao_charge_in_the_clean_stack": 0.11}], "new_bonds_angstrom": {"As86–H193": 1.7, "Ga93–H193": 1.72}, "broken_bonds_angstrom": {"As86–Ga93": 3.42}, "largest_move_of_a_host_atom_angstrom": {"within 5 Å": 0.59, "beyond": 0.14}, "hirshfeld_spins": {"As86": 0.3, "Ga93": 0.19, "H193": 0.05}, "hyperfine_couplings_MHz": [{"atom": "Ga93", "isotope": "Ga-69", "isotropic": 1324.0, "principal_values": [1264.7, 1265.1, 1442.4]}, {"atom": "As86", "isotope": "As-75", "isotropic": 407.6, "principal_values": [297.1, 299.4, 626.3]}, {"atom": "As81", "isotope": "As-75", "isotropic": 121.9, "principal_values": [111.5, 114.5, 139.6]}, {"atom": "As98", "isotope": "As-75", "isotropic": 70.6, "principal_values": [59.3, 61.0, 91.4]}], "localised_orbitals": [{"eV": 0.74, "spin": "up", "filling": 1.0, "share_on_the_near_atoms": 0.7, "largest_shares": {"As86": 0.24, "H193": 0.15, "Ga93": 0.12, "As81": 0.04}}], "included_correction_for_periodic_images_eV": 0.0, "near_atoms_angstrom": {"H193": [0.0, 0.0, 0.0], "As86": [0.91, -1.05, -0.99], "Ga93": [-0.92, 1.02, 1.03], "As81": [-2.18, 2.34, -0.63], "In75": [2.28, 0.8, -2.2], "As98": [-2.18, -0.64, 2.36], "Ga78": [-0.77, -2.29, -2.25], "In92": [2.27, -2.26, 0.86], "As101": [0.59, 2.38, 2.41], "As66": [-2.12, -0.69, -3.58], "As82": [-2.13, -3.62, -0.65], "As69": [0.59, 2.25, -3.57], "In73": [-3.71, 0.78, -2.08], "As102": [0.57, -3.62, 2.31], "In90": [-3.71, -2.14, 0.84], "Ga77": [-0.77, 3.76, -2.11], "Al110": [-0.79, -2.13, 3.77]}}, "change of HSE06's formation energy in a cell of twice the area, eV": 0.07, "higher_forms_without_the_electronic_search": {"r²SCAN": [{"eV_higher": 0.11, "net_spin_moment_mu_B": 1, "new_bonds_angstrom": {"Ga93–H193": 1.7, "As98–H193": 1.72}, "broken_bonds_angstrom": {"Ga93–As98": 3.42}}, {"eV_higher": 0.28, "net_spin_moment_mu_B": 1, "new_bonds_angstrom": {"Al110–H193": 1.77}}]}}, {"charge": "−1", "formation_energy_eV": {"HSE06": 1.92, "HISS": 2.15, "r²SCAN": 1.66}, "in_HSE06": {"net_spin_moment_mu_B": 0, "atoms": [{"atom": "H193", "bonds_angstrom": {"Al110": 1.679}, "iao_charge": -0.25}, {"atom": "Al110", "bonds_angstrom": {"H193": 1.679, "As98": 2.464, "As118": 2.486, "As102": 2.49}, "bond_angles_degrees": [85.7, 86.3, 87.1, 116.0, 117.5, 125.3], "iao_charge": 0.32, "iao_charge_in_the_clean_stack": 0.33}, {"atom": "As114", "bonds_angstrom": {"Al126": 2.474, "In122": 2.615, "In106": 2.619}, "bond_angles_degrees": [99.2, 102.6, 104.1], "iao_charge": -0.31, "iao_charge_in_the_clean_stack": -0.29}], "new_bonds_angstrom": {"Al110–H193": 1.68}, "broken_bonds_angstrom": {"Al110–As114": 2.85}, "largest_move_of_a_host_atom_angstrom": {"within 5 Å": 0.63, "beyond": 0.12}, "included_correction_for_periodic_images_eV": 0.04, "near_atoms_angstrom": {"As86": [0.58, -0.71, -0.64], "Ga93": [-0.8, 0.78, 0.82], "H193": [0.67, -0.9, 2.47], "In75": [2.17, 0.77, -2.09], "Ga78": [-0.77, -2.17, -2.11], "In92": [2.13, -2.16, 0.9], "As81": [-2.14, 2.29, -0.66], "As98": [-2.22, -0.63, 2.25], "As101": [0.58, 2.25, 2.3], "Al110": [-0.39, -1.81, 3.4], "As66": [-2.14, -0.69, -3.57], "As69": [0.59, 2.24, -3.59], "As82": [-2.13, -3.65, -0.63], "In73": [-3.72, 0.79, -2.09], "Ga77": [-0.77, 3.73, -2.14], "In90": [-3.75, -2.18, 0.84], "As102": [0.6, -3.79, 2.25], "As118": [0.6, -0.65, 5.36], "As114": [-1.95, -3.49, 5.09], "In106": [-3.63, -5.05, 3.83], "In122": [-3.63, -2.21, 6.63], "Al126": [-0.8, -5.06, 6.62]}}, "change of HSE06's formation energy in a cell of twice the area, eV": 0.03, "higher_forms_without_the_electronic_search": {"HSE06": [{"eV_higher": 0.21, "net_spin_moment_mu_B": 0, "new_bonds_angstrom": {"Ga93–H193": 1.64}, "broken_bonds_angstrom": {"Ga93–As98": 3.1}}], "r²SCAN": [{"eV_higher": 0.2, "net_spin_moment_mu_B": 0, "new_bonds_angstrom": {"Ga93–H193": 1.63}, "broken_bonds_angstrom": {"Ga93–As98": 3.1}}]}}], "agreement_of_the_functionals": {"formation_energies_of_one_sign": "3 of 3"}, "run_times": ["r²SCAN relaxation in our DFT code (192 atoms): 98 s on 16 vCPUs (AMD EPYC).", "search of the defect's forms with the learned potential PET-MAD, 2 runs (193 atoms): 146 to 168 s each on 16 vCPUs (Intel Xeon).", "r²SCAN single point with a search for lower states in our DFT code (192 atoms): 137 s on 32 vCPUs (AMD EPYC).", "r²SCAN rough single points on the proposed forms in our DFT code, 5 runs (193 atoms): 281 to 354 s each on 16 vCPUs (AMD EPYC 9755).", "r²SCAN relaxation in our DFT code, 19 runs (193 atoms): 13 to 31 s each on one H100.", "relaxations with a learned potential, and not DFT, 6 runs (193 atoms): 7 to 13 s each on one shared H100.", "r²SCAN single point with a search for lower states in our DFT code, 3 runs (193 atoms): 17 to 24 s each on one H100.", "HSE06 relaxation in our DFT code (192 atoms): 211 s on 32 vCPUs (AMD EPYC).", "HSE06 single point with a search for lower states in our DFT code (192 atoms): 59 s on one H200.", "HSE06 relaxation in our DFT code, 9 runs (193 to 385 atoms): 21 to 139 s each on one H100.", "HSE06 single point with a search for lower states in our DFT code, 4 runs (193 atoms): 67 to 89 s each on one H100.", "HISS single point with a search for lower states in our DFT code, 4 runs (192 to 193 atoms): 80 to 87 s each on one H100.", "TASK single point with a search for lower states in our DFT code, 3 runs (193 atoms): 20 to 26 s each on one H100.", "TASK single point with a search for lower states in our DFT code (192 atoms): 144 s on 32 vCPUs (AMD EPYC)."]}